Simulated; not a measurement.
{"formula": "C14H10N6", "space_group": "P-1", "property": "effective masses", "method": {"name": "r²SCAN+rVV10 without spin–orbit coupling or phonons, as the bare bands' conductivity masses, averaged over each edge's carriers at 300 K", "program": "The DFT code and BoltzTraP2 26.3.1"}, "notes": ["A carrier's mass is the harmonic mean over directions.", "The distance to the next band is the least at one k-point, among the states within 0.1 eV of the edge.", "A density-of-states mass gives the effective density of states at 300 K, and can lie under the conductivity mass where a band isn't parabolic.", "Values are capped at 50 mₑ. A heavier mass is only rough, and the interpolation's noise can make it far too light.", "Coordinates of k are in the reciprocal axes of the conventional cell.", "The remaining notes are on the crystal's structure and ground state.", "In a crystal of molecules, the gap in r²SCAN+rVV10 was typically 35 to 45% narrower than by G₀W₀ in our tests."], "caution": "Some of these results are doubtful; see the notes after them.", "structure": {"cell": {"a": 7.92, "b": 8.294, "c": 10.046, "alpha": 94.03, "beta": 106.6, "gamma": 109.68}, "sites": [["C", "2i", 0.0304, 0.2489, 0.0576], ["C", "2i", 0.1169, 0.4032, 0.8707], ["C", "2i", 0.1367, 0.9924, 0.705], ["C", "2i", 0.1561, 0.39, 0.013], ["C", "2i", 0.162, 0.7741, 0.5295], ["C", "2i", 0.2383, 0.5419, 0.8332], ["C", "2i", 0.2501, 0.9111, 0.6456], ["C", "2i", 0.2701, 0.7021, 0.477], ["C", "2i", 0.3185, 0.5166, 0.111], ["C", "2i", 0.3947, 0.6631, 0.9394], ["C", "2i", 0.4164, 0.2947, 0.5152], ["C", "2i", 0.4442, 0.0964, 0.3411], ["C", "2i", 0.4464, 0.974, 0.7104], ["C", "2i", 0.4677, 0.7687, 0.5412], ["H", "2i", -0.0077, 0.3056, 0.7924], ["H", "2i", 0.0007, 0.9728, 0.6264], ["H", "2i", 0.0085, 0.723, 0.4814], ["H", "2i", 0.2035, 0.5942, 0.3883], ["H", "2i", 0.219, 0.1309, 0.7466], ["H", "2i", 0.2151, 0.5559, 0.7238], ["H", "2i", 0.2919, 0.0471, 0.2898], ["H", "2i", 0.356, 0.5072, 0.2221], ["H", "2i", 0.4931, 0.7744, 0.915], ["H", "2i", 0.4864, 0.9196, 0.1996], ["N", "2i", 0.0538, 0.2285, 0.1915], ["N", "2i", 0.0936, 0.9157, 0.8237], ["N", "2i", 0.1267, 0.879, 0.0332], ["N", "2i", 0.2039, 0.982, 0.9563], ["N", "2i", 0.3182, 0.34, 0.5614], ["N", "2i", 0.4355, 0.6508, 0.0759]], "relaxed_in": "r²SCAN+rVV10", "starting_structure": "a measured one from the Crystallography Open Database"}, "values": {"electron_mass_mₑ": 14, "electron_masses_by_direction_mₑ": {"at 16° from [1−10]": 8.8, "at 15° from [110]": 13, "at 10° from the normal to the ab plane": 42}, "electron_density_of_states_mass_mₑ": 10, "effective_density_of_conduction_states_at_300_K_per_cm3": 8.2e+20, "conduction_bottom_at": "zone-boundary point k = (0, 0.5, 0)", "distance_to_the_next_conduction_band_eV": 0.0, "hole_mass_mₑ": 4.5, "hole_masses_by_direction_mₑ": {"along a": 1.5, "at 22° from [01−1]": "over 50", "at 15° from [111]": "over 50"}, "hole_density_of_states_mass_mₑ": 8.3, "effective_density_of_valence_states_at_300_K_per_cm3": 6e+20, "valence_top_at": "near k = (−0.48, 0.22, 0.22)", "distance_to_the_next_valence_band_eV": 0.14}, "ground_state": {"method": "r²SCAN+rVV10", "program": "dft", "energy_above_hull_meV_per_atom": 279, "magnetic_order": "none"}, "notes_on_the_results": {"notes": ["Holes, whose edge lies at a point near k = (−0.48, 0.22, 0.22): 1.53 mₑ along a, 66 at 22° from [01−1] and 290 at 15° from [111], with a harmonic mean of 4.48. Their density-of-states mass, with all bands and valleys, is 8.31 mₑ. At the edge's own wavevector, the next band lies 0.26 eV lower. Among the states within 0.1 eV of the edge, that vertical distance falls to about 0.14 eV.", "HSE06 puts the valence top at zone-boundary point k = (0.5, 0, 0), so the holes' masses may differ from these.", "The remaining notes are on the crystal's structure and ground state.", "Its volume ends 7% smaller than in the measured structure from which it began. The calculation leaves out thermal and zero-point expansion."], "on_the_method": {"known_error": "We have no test on crystals of molecules or on bands as narrow as its electrons' and holes', whose masses depend strongly on the functional, and whose real carriers often hop as small polarons."}}, "run_times": {"this_property": ["r²SCAN+rVV10 single point with band energies, 5 runs (60 atoms, 18 k-points): from 14 s (bands at 58 k-points) to 64 s (bands at 320 k-points) on 16 vCPUs, summing to 2.9 min.", "BoltzTraP2, band interpolation and Boltzmann transport (60 atoms, 8 bands, 303 irreducible k-points): 3 s on 4 vCPUs (AMD EPYC).", "Together these used 47 vCPU-minutes."]}}